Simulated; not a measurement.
{"series": "on several surfaces: EtOH replaces a surface OH with OEt, releasing H₂O", "what_changes": "the surface", "about": "These values are gathered from the members' own records, and the series may have further members that aren't given here. A pair of members is compared in the methods that have both. The methods disagree on it if two put it in opposite orders, each by more than any stated margin, and it's otherwise too close to tell if one is within that margin. Signs are counted likewise. A percentage is null where the mean size is within the margin. Agreement between methods doesn't show that they're right.", "quantities": [{"quantity": "the barrier from the lowest earlier minimum on the surface to the saddle, in eV", "methods_and_checks": ["Plane-wave PAW DFT on slabs in the DFT code, with no zero-point terms. A learned potential proposed the structures, r²SCAN+rVV10 converged them, and any other method is a single point on those. This sort of step hasn't been checked against measurements. Where 17 of our saddles' energies from the gas were set against experiments, mostly for small molecules on silicon and metals, r²SCAN+rVV10 was off by 0.38 eV on average (70% of their mean size), and too low in 16. On the same structures the error was 0.30 eV (55%) in rev-vdW-DF2, 0.28 eV (51%) in RPBE. RPBE has no dispersion term, so can put a state that dispersion binds, as it does a large adsorbed molecule, far too high. The methods' agreement is therefore also counted without it."], "members": [{"member": "hydroxylated anatase TiO₂(001), with 4.7 terminal OH per nm²", "r²SCAN+rVV10": 0.37, "HSE06-D3(BJ)": 0.57, "rev-vdW-DF2": 0.53, "RPBE": 1.07, "ωB97M-V": 0.39}, {"member": "hydroxylated bixbyite In₂O₃(111), with 3.4 bridging OH per nm²", "note": "Its own record lists a doubt. It counts from the gas bound at another site.", "r²SCAN+rVV10": 0.48, "HSE06-D3(BJ)": 0.48, "rev-vdW-DF2": 0.47, "RPBE": 0.53, "ωB97M-V": 0.51}, {"member": "hydroxylated rutile SnO₂(110), with 4.7 terminal OH and 4.7 bridging OH per nm²", "note": "Its own record lists a doubt.", "r²SCAN+rVV10": 0.96, "HSE06-D3(BJ)": 0.96, "rev-vdW-DF2": 0.86, "RPBE": 0.89, "ωB97M-V": 0.98}, {"member": "hydroxylated wurtzite ZnO(0001), with 5.6 bridging OH per nm²", "note": "Only a later part of the step has a saddle."}, {"member": "hydroxylated β-Ga₂O₃(010), with 5.8 terminal OH and 5.8 bridging OH per nm²", "note": "Its own record lists a doubt. It counts from the gas bound at another site.", "r²SCAN+rVV10": 0.74, "HSE06-D3(BJ)": 0.69, "rev-vdW-DF2": 0.65, "RPBE": 0.59, "ωB97M-V": 0.84}], "agreement": {"margin": 0.03, "all methods but RPBE": {"on_each_member's_sign": {"agree": 4, "disagree": 0}, "on_each_pair's_order": {"agree": 5, "disagree": 1}}, "all methods": {"on_each_member's_sign": {"agree": 4, "disagree": 0}, "on_each_pair's_order": {"agree": 3, "disagree": 3}}, "HSE06-D3(BJ) against r²SCAN+rVV10": {"on_each_member's_sign": {"agree": 4, "disagree": 0}, "on_each_pair's_order": {"agree": 5, "disagree": 1}, "mean_difference": 0.0375, "mean_absolute_difference_as_percent_of_the_mean_size": 9.8, "mean_absolute_difference_in_changes_between_members_as_percent_of_their_mean_size": 36.9}, "rev-vdW-DF2 against r²SCAN+rVV10": {"on_each_member's_sign": {"agree": 4, "disagree": 0}, "on_each_pair's_order": {"agree": 5, "disagree": 1}, "mean_difference": -0.01, "mean_absolute_difference_as_percent_of_the_mean_size": 14.1, "mean_absolute_difference_in_changes_between_members_as_percent_of_their_mean_size": 42.4}, "ωB97M-V against r²SCAN+rVV10": {"on_each_member's_sign": {"agree": 4, "disagree": 0}, "on_each_pair's_order": {"agree": 6, "disagree": 0}, "mean_difference": 0.0425, "mean_absolute_difference_as_percent_of_the_mean_size": 6.7, "mean_absolute_difference_in_changes_between_members_as_percent_of_their_mean_size": 12.3}, "RPBE against r²SCAN+rVV10": {"on_each_member's_sign": {"agree": 4, "disagree": 0}, "on_each_pair's_order": {"agree": 3, "disagree": 3}, "mean_difference": 0.133, "mean_absolute_difference_as_percent_of_the_mean_size": 38.0, "mean_absolute_difference_in_changes_between_members_as_percent_of_their_mean_size": 131.5}}}, {"quantity": "the largest rise on the whole way from the reactants to the products, any desorption included, in eV", "methods_and_checks": ["Plane-wave PAW DFT on slabs in the DFT code, with no zero-point terms. A learned potential proposed the structures, r²SCAN+rVV10 converged them, and any other method is a single point on those. This sort of step hasn't been checked against measurements. Where 17 of our saddles' energies from the gas were set against experiments, mostly for small molecules on silicon and metals, r²SCAN+rVV10 was off by 0.38 eV on average (70% of their mean size), and too low in 16. On the same structures the error was 0.30 eV (55%) in rev-vdW-DF2, 0.28 eV (51%) in RPBE. RPBE has no dispersion term, so can put a state that dispersion binds, as it does a large adsorbed molecule, far too high. The methods' agreement is therefore also counted without it."], "members": [{"member": "hydroxylated anatase TiO₂(001), with 4.7 terminal OH per nm²", "r²SCAN+rVV10": 0.6, "HSE06-D3(BJ)": 0.59, "rev-vdW-DF2": 0.58, "RPBE": 1.07, "ωB97M-V": 0.5}, {"member": "hydroxylated bixbyite In₂O₃(111), with 3.4 bridging OH per nm²", "note": "Its own record lists a doubt. It counts from the gas bound at another site.", "r²SCAN+rVV10": 1.14, "HSE06-D3(BJ)": 1.07, "rev-vdW-DF2": 0.99, "RPBE": 0.58, "ωB97M-V": 1.09}, {"member": "hydroxylated rutile SnO₂(110), with 4.7 terminal OH and 4.7 bridging OH per nm²", "note": "Its own record lists a doubt.", "r²SCAN+rVV10": 0.96, "HSE06-D3(BJ)": 0.96, "rev-vdW-DF2": 0.86, "RPBE": 0.89, "ωB97M-V": 0.98}, {"member": "hydroxylated wurtzite ZnO(0001), with 5.6 bridging OH per nm²", "note": "Only a later part of the step has a saddle."}, {"member": "hydroxylated β-Ga₂O₃(010), with 5.8 terminal OH and 5.8 bridging OH per nm²", "note": "Its own record lists a doubt. It counts from the gas bound at another site.", "r²SCAN+rVV10": 1.03, "HSE06-D3(BJ)": 0.85, "rev-vdW-DF2": 0.81, "RPBE": 0.59, "ωB97M-V": 0.98}], "agreement": {"margin": 0.03, "all methods but RPBE": {"on_each_member's_sign": {"agree": 4, "disagree": 0}, "on_each_pair's_order": {"agree": 5, "disagree": 1}}, "all methods": {"on_each_member's_sign": {"agree": 4, "disagree": 0}, "on_each_pair's_order": {"agree": 0, "disagree": 5, "too_close_to_tell": 1}}, "HSE06-D3(BJ) against r²SCAN+rVV10": {"on_each_member's_sign": {"agree": 4, "disagree": 0}, "on_each_pair's_order": {"agree": 5, "disagree": 1}, "mean_difference": -0.065, "mean_absolute_difference_as_percent_of_the_mean_size": 7.0, "mean_absolute_difference_in_changes_between_members_as_percent_of_their_mean_size": 35.5}, "rev-vdW-DF2 against r²SCAN+rVV10": {"on_each_member's_sign": {"agree": 4, "disagree": 0}, "on_each_pair's_order": {"agree": 5, "disagree": 1}, "mean_difference": -0.122, "mean_absolute_difference_as_percent_of_the_mean_size": 13.1, "mean_absolute_difference_in_changes_between_members_as_percent_of_their_mean_size": 38.5}, "ωB97M-V against r²SCAN+rVV10": {"on_each_member's_sign": {"agree": 4, "disagree": 0}, "on_each_pair's_order": {"agree": 5, "disagree": 0, "too_close_to_tell": 1}, "mean_difference": -0.045, "mean_absolute_difference_as_percent_of_the_mean_size": 5.9, "mean_absolute_difference_in_changes_between_members_as_percent_of_their_mean_size": 21.3}, "RPBE against r²SCAN+rVV10": {"on_each_member's_sign": {"agree": 4, "disagree": 0}, "on_each_pair's_order": {"agree": 0, "disagree": 5, "too_close_to_tell": 1}, "mean_difference": -0.15, "mean_absolute_difference_as_percent_of_the_mean_size": 41.3, "mean_absolute_difference_in_changes_between_members_as_percent_of_their_mean_size": 204.7}}}, {"quantity": "the saddle's energy from the gas, in eV", "methods_and_checks": ["Plane-wave PAW DFT on slabs in the DFT code, with no zero-point terms. A learned potential proposed the structures, r²SCAN+rVV10 converged them, and any other method is a single point on those. This sort of step hasn't been checked against measurements. Where 17 of our saddles' energies from the gas were set against experiments, mostly for small molecules on silicon and metals, r²SCAN+rVV10 was off by 0.38 eV on average (70% of their mean size), and too low in 16. On the same structures the error was 0.30 eV (55%) in rev-vdW-DF2, 0.28 eV (51%) in RPBE. RPBE has no dispersion term, so can put a state that dispersion binds, as it does a large adsorbed molecule, far too high. The methods' agreement is therefore also counted without it."], "members": [{"member": "hydroxylated anatase TiO₂(001), with 4.7 terminal OH per nm²", "r²SCAN+rVV10": -0.48, "HSE06-D3(BJ)": -0.27, "rev-vdW-DF2": -0.28, "RPBE": 0.73, "ωB97M-V": -0.35}, {"member": "hydroxylated bixbyite In₂O₃(111), with 3.4 bridging OH per nm²", "note": "Its own record lists a doubt.", "r²SCAN+rVV10": -0.82, "HSE06-D3(BJ)": -0.78, "rev-vdW-DF2": -0.63, "RPBE": 0.17, "ωB97M-V": -0.73}, {"member": "hydroxylated rutile SnO₂(110), with 4.7 terminal OH and 4.7 bridging OH per nm²", "note": "Its own record lists a doubt.", "r²SCAN+rVV10": 0.23, "HSE06-D3(BJ)": 0.21, "rev-vdW-DF2": 0.17, "RPBE": 0.77, "ωB97M-V": 0.3}, {"member": "hydroxylated wurtzite ZnO(0001), with 5.6 bridging OH per nm²", "note": "Only a later part of the step has a saddle."}, {"member": "hydroxylated β-Ga₂O₃(010), with 5.8 terminal OH and 5.8 bridging OH per nm²", "note": "Its own record lists a doubt.", "r²SCAN+rVV10": -0.37, "HSE06-D3(BJ)": -0.26, "rev-vdW-DF2": -0.23, "RPBE": 0.58, "ωB97M-V": -0.26}], "agreement": {"margin": 0.03, "all methods but RPBE": {"on_each_member's_sign": {"agree": 4, "disagree": 0}, "on_each_pair's_order": {"agree": 5, "disagree": 0, "too_close_to_tell": 1}}, "all methods": {"on_each_member's_sign": {"agree": 1, "disagree": 3}, "on_each_pair's_order": {"agree": 5, "disagree": 1}}, "HSE06-D3(BJ) against r²SCAN+rVV10": {"on_each_member's_sign": {"agree": 4, "disagree": 0}, "on_each_pair's_order": {"agree": 5, "disagree": 0, "too_close_to_tell": 1}, "mean_difference": 0.085, "mean_absolute_difference_as_percent_of_the_mean_size": 20.0, "mean_absolute_difference_in_changes_between_members_as_percent_of_their_mean_size": 23.3}, "rev-vdW-DF2 against r²SCAN+rVV10": {"on_each_member's_sign": {"agree": 4, "disagree": 0}, "on_each_pair's_order": {"agree": 6, "disagree": 0}, "mean_difference": 0.117, "mean_absolute_difference_as_percent_of_the_mean_size": 31.1, "mean_absolute_difference_in_changes_between_members_as_percent_of_their_mean_size": 25.5}, "ωB97M-V against r²SCAN+rVV10": {"on_each_member's_sign": {"agree": 4, "disagree": 0}, "on_each_pair's_order": {"agree": 6, "disagree": 0}, "mean_difference": 0.1, "mean_absolute_difference_as_percent_of_the_mean_size": 21.1, "mean_absolute_difference_in_changes_between_members_as_percent_of_their_mean_size": 6.1}, "RPBE against r²SCAN+rVV10": {"on_each_member's_sign": {"agree": 1, "disagree": 3}, "on_each_pair's_order": {"agree": 5, "disagree": 1}, "mean_difference": 0.922, "mean_absolute_difference_as_percent_of_the_mean_size": 194.2, "mean_absolute_difference_in_changes_between_members_as_percent_of_their_mean_size": 62.9}}}, {"quantity": "the adsorption energy, in eV", "methods_and_checks": ["Plane-wave PAW DFT on slabs in the DFT code, with no zero-point terms. A learned potential proposed the structures, r²SCAN+rVV10 converged them, and any other method is a single point on those. This sort of step hasn't been checked against measurements. Where 17 of our saddles' energies from the gas were set against experiments, mostly for small molecules on silicon and metals, r²SCAN+rVV10 was off by 0.38 eV on average (70% of their mean size), and too low in 16. On the same structures the error was 0.30 eV (55%) in rev-vdW-DF2, 0.28 eV (51%) in RPBE. RPBE has no dispersion term, so can put a state that dispersion binds, as it does a large adsorbed molecule, far too high. The methods' agreement is therefore also counted without it."], "members": [{"member": "hydroxylated anatase TiO₂(001), with 4.7 terminal OH per nm²", "r²SCAN+rVV10": -0.85, "HSE06-D3(BJ)": -0.84, "rev-vdW-DF2": -0.81, "RPBE": -0.34, "ωB97M-V": -0.74}, {"member": "hydroxylated bixbyite In₂O₃(111), with 3.4 bridging OH per nm²", "note": "Its own record lists a doubt.", "r²SCAN+rVV10": -1.3, "HSE06-D3(BJ)": -1.26, "rev-vdW-DF2": -1.1, "RPBE": -0.36, "ωB97M-V": -1.24}, {"member": "hydroxylated rutile SnO₂(110), with 4.7 terminal OH and 4.7 bridging OH per nm²", "note": "Its own record lists a doubt.", "r²SCAN+rVV10": -0.73, "HSE06-D3(BJ)": -0.75, "rev-vdW-DF2": -0.7, "RPBE": -0.12, "ωB97M-V": -0.68}, {"member": "hydroxylated wurtzite ZnO(0001), with 5.6 bridging OH per nm²", "note": "Its own record lists a doubt. Its path starts with one bond already parted, for which no saddle was located.", "r²SCAN+rVV10": -1.24, "HSE06-D3(BJ)": -1.25, "rev-vdW-DF2": -1.12, "RPBE": -0.37, "ωB97M-V": -1.11}, {"member": "hydroxylated β-Ga₂O₃(010), with 5.8 terminal OH and 5.8 bridging OH per nm²", "note": "Its own record lists a doubt.", "r²SCAN+rVV10": -1.11, "HSE06-D3(BJ)": -0.95, "rev-vdW-DF2": -0.88, "RPBE": -0.01, "ωB97M-V": -1.1}], "agreement": {"margin": 0.03, "all methods but RPBE": {"on_each_member's_sign": {"agree": 5, "disagree": 0}, "on_each_pair's_order": {"agree": 8, "disagree": 0, "too_close_to_tell": 2}}, "all methods": {"on_each_member's_sign": {"agree": 4, "disagree": 0, "too_close_to_tell": 1}, "on_each_pair's_order": {"agree": 4, "disagree": 2, "too_close_to_tell": 4}}, "HSE06-D3(BJ) against r²SCAN+rVV10": {"on_each_member's_sign": {"agree": 5, "disagree": 0}, "on_each_pair's_order": {"agree": 9, "disagree": 0, "too_close_to_tell": 1}, "mean_difference": 0.036, "mean_absolute_difference_as_percent_of_the_mean_size": 4.6, "mean_absolute_difference_in_changes_between_members_as_percent_of_their_mean_size": 26.8}, "rev-vdW-DF2 against r²SCAN+rVV10": {"on_each_member's_sign": {"agree": 5, "disagree": 0}, "on_each_pair's_order": {"agree": 9, "disagree": 0, "too_close_to_tell": 1}, "mean_difference": 0.124, "mean_absolute_difference_as_percent_of_the_mean_size": 11.9, "mean_absolute_difference_in_changes_between_members_as_percent_of_their_mean_size": 36.6}, "ωB97M-V against r²SCAN+rVV10": {"on_each_member's_sign": {"agree": 5, "disagree": 0}, "on_each_pair's_order": {"agree": 9, "disagree": 0, "too_close_to_tell": 1}, "mean_difference": 0.072, "mean_absolute_difference_as_percent_of_the_mean_size": 6.9, "mean_absolute_difference_in_changes_between_members_as_percent_of_their_mean_size": 19.6}, "RPBE against r²SCAN+rVV10": {"on_each_member's_sign": {"agree": 4, "disagree": 0, "too_close_to_tell": 1}, "on_each_pair's_order": {"agree": 5, "disagree": 2, "too_close_to_tell": 3}, "mean_difference": 0.806, "mean_absolute_difference_as_percent_of_the_mean_size": 77.1, "mean_absolute_difference_in_changes_between_members_as_percent_of_their_mean_size": 98.7}}}, {"quantity": "the reaction energy, in eV", "methods_and_checks": ["Plane-wave PAW DFT on slabs in the DFT code, with no zero-point terms. A learned potential proposed the structures, r²SCAN+rVV10 converged them, and any other method is a single point on those. This sort of step hasn't been checked against measurements. Where 17 of our saddles' energies from the gas were set against experiments, mostly for small molecules on silicon and metals, r²SCAN+rVV10 was off by 0.38 eV on average (70% of their mean size), and too low in 16. On the same structures the error was 0.30 eV (55%) in rev-vdW-DF2, 0.28 eV (51%) in RPBE. RPBE has no dispersion term, so can put a state that dispersion binds, as it does a large adsorbed molecule, far too high. The methods' agreement is therefore also counted without it."], "members": [{"member": "hydroxylated anatase TiO₂(001), with 4.7 terminal OH per nm²", "r²SCAN+rVV10": -0.25, "HSE06-D3(BJ)": -0.26, "rev-vdW-DF2": -0.23, "RPBE": 0.09, "ωB97M-V": -0.24}, {"member": "hydroxylated bixbyite In₂O₃(111), with 3.4 bridging OH per nm²", "note": "Its own record lists a doubt.", "r²SCAN+rVV10": -0.15, "HSE06-D3(BJ)": -0.19, "rev-vdW-DF2": -0.11, "RPBE": 0.22, "ωB97M-V": -0.15}, {"member": "hydroxylated rutile SnO₂(110), with 4.7 terminal OH and 4.7 bridging OH per nm²", "note": "Its own record lists a doubt.", "r²SCAN+rVV10": -0.05, "HSE06-D3(BJ)": -0.08, "rev-vdW-DF2": -0.05, "RPBE": 0.31, "ωB97M-V": -0.08}, {"member": "hydroxylated wurtzite ZnO(0001), with 5.6 bridging OH per nm²", "note": "Its own record lists a doubt.", "r²SCAN+rVV10": -0.2, "HSE06-D3(BJ)": -0.23, "rev-vdW-DF2": -0.19, "RPBE": 0.1, "ωB97M-V": -0.2}, {"member": "hydroxylated β-Ga₂O₃(010), with 5.8 terminal OH and 5.8 bridging OH per nm²", "note": "Its own record lists a doubt.", "r²SCAN+rVV10": -0.09, "HSE06-D3(BJ)": -0.1, "rev-vdW-DF2": -0.07, "RPBE": 0.33, "ωB97M-V": -0.11}], "agreement": {"margin": 0.03, "all methods but RPBE": {"on_each_member's_sign": {"agree": 5, "disagree": 0}, "on_each_pair's_order": {"agree": 8, "disagree": 0, "too_close_to_tell": 2}}, "all methods": {"on_each_member's_sign": {"agree": 0, "disagree": 5}, "on_each_pair's_order": {"agree": 8, "disagree": 0, "too_close_to_tell": 2}}, "HSE06-D3(BJ) against r²SCAN+rVV10": {"on_each_member's_sign": {"agree": 5, "disagree": 0}, "on_each_pair's_order": {"agree": 8, "disagree": 0, "too_close_to_tell": 2}, "mean_difference": -0.024, "mean_absolute_difference_as_percent_of_the_mean_size": 16.2, "mean_absolute_difference_in_changes_between_members_as_percent_of_their_mean_size": 15.7}, "rev-vdW-DF2 against r²SCAN+rVV10": {"on_each_member's_sign": {"agree": 5, "disagree": 0}, "on_each_pair's_order": {"agree": 9, "disagree": 0, "too_close_to_tell": 1}, "mean_difference": 0.018, "mean_absolute_difference_as_percent_of_the_mean_size": 12.2, "mean_absolute_difference_in_changes_between_members_as_percent_of_their_mean_size": 17.6}, "ωB97M-V against r²SCAN+rVV10": {"on_each_member's_sign": {"agree": 5, "disagree": 0}, "on_each_pair's_order": {"agree": 9, "disagree": 0, "too_close_to_tell": 1}, "mean_difference": -0.008, "mean_absolute_difference_as_percent_of_the_mean_size": 8.1, "mean_absolute_difference_in_changes_between_members_as_percent_of_their_mean_size": 19.6}, "RPBE against r²SCAN+rVV10": {"on_each_member's_sign": {"agree": 0, "disagree": 5}, "on_each_pair's_order": {"agree": 8, "disagree": 0, "too_close_to_tell": 2}, "mean_difference": 0.358, "mean_absolute_difference_as_percent_of_the_mean_size": 241.9, "mean_absolute_difference_in_changes_between_members_as_percent_of_their_mean_size": 52.9}}}]}